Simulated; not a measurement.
{"formula": "Y7Rh3", "space_group": "P6_3mc", "property": "electric field gradients and quadrupole couplings", "method": {"name": "r²SCAN", "program": "dft", "known_error": "These runs use the DFT code's usual PAW data, as the ground state did."}, "notes": ["The gradients are for atoms at rest. Vzz is the tensor's principal value of largest size. A site's number counts its element's sites in the structure's order.", "The gradients are those of the magnetic state, whose order, uneven filling of the orbitals or slight distortion can give a site a gradient or an asymmetry that the structure's symmetry forbids. Where it makes a site's atoms differ, the largest is given.", "The remaining notes are on the crystal's structure and ground state.", "A real form can lie above another if it is made at high pressure or temperature. DFT can also misrank two forms, as r²SCAN puts rutile above anatase, and hcp Co above bcc."], "caution": "Some of these results are doubtful; see the notes after them.", "structure": {"cell": {"a": 9.823, "c": 6.229}, "sites": [["Y", "2b", "1/3", "2/3", 0], ["Y", "6c", 0.1246, 0.8754, 0.2037], ["Y", "6c", 0.4582, 0.5418, 0.5208], ["Rh", "6c", 0.1892, 0.8108, 0.7798]], "relaxed_in": "r²SCAN", "starting_structure": "a calculated one from the Materials Project"}, "values": {"sites": {"Y1": {"Vzz_1e21_V_per_m2": -0.31, "asymmetry": 0.0}, "Y2": {"Vzz_1e21_V_per_m2": 5.78, "asymmetry": 0.81}, "Y3": {"Vzz_1e21_V_per_m2": 4.53, "asymmetry": 1.0}, "Rh": {"Vzz_1e21_V_per_m2": 9.01, "asymmetry": 0.23, "Vzz_axis": "at 48° to its shortest bond (to Y)"}}}, "ground_state": {"method": "r²SCAN", "program": "dft", "energy_above_hull_meV_per_atom": 6, "magnetic_order": "ferromagnetic"}, "notes_on_the_results": {"notes": ["At Y1, Y2 and Y3, a coarser mesh of k-points may change the gradient by up to a quarter, or by 0.04 × 10²¹ V/m² where it is small.", "Where the asymmetry is near 1, Vzz's sign and axis say little.", "The remaining notes are on the crystal's structure and ground state.", "The crystal lies 6 meV per atom above another structure of this formula, one built by analogy with a form of Pr₇Ru₃, in space group Pnma.", "DFT often gives a metal weak moments that the real one lacks, so this one's may not be real."]}, "run_times": {"this_property": ["r²SCAN single point with electric field gradients (20 atoms, 490 k-points, spin-polarised): 7.3 min on 16 vCPUs (Intel Xeon).", "r²SCAN single point with electric field gradients on a coarser k-mesh as a check (20 atoms, 200 k-points, spin-polarised): 7.0 min on 4 vCPUs (Intel Xeon).", "Together these used 2.4 vCPU-hours."]}}